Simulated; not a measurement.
{"series": "Crystals of M(C17H29)2(BH4) (C17H29 is CC(C)(C)c1cc(C(C)(C)C)[c-](C(C)(C)C)c1; BH4 is [BH4-])", "what_changes": "the metal M, or the crystal's form", "about": "These values are gathered from the members' own records, and the series may have further members that aren't given here. A pair of members is compared in the methods that have both. The methods disagree on it if two put it in opposite orders, each by more than any stated margin, and it's otherwise too close to tell if one is within that margin. Signs are counted likewise. A percentage is null where the mean size is within the margin. Agreement between methods doesn't show that they're right.", "quantities": [{"quantity": "the static energy of sublimation, in kJ/mol", "methods_and_checks": ["Plane-wave PAW DFT in VASP 6.6.1, at 520 eV, without spin–orbit coupling. rev-vdW-DF2 relaxed the crystal, with its cell and in its starting symmetry unless a mode at Γ proved clearly unstable, and the free molecule. r²SCAN-D4, r²SCAN+rVV10 and, in all but the dearest crystals, PBE0-D4 are single points on those structures. The compound is taken to stay this crystal and to evaporate whole: melting, other crystal forms, the loss of a ligand and decomposition weren't calculated, so a value doesn't show that it can be sublimed. In a check against measurements, rev-vdW-DF2 met our marks for enthalpies and temperatures, but missed our mark for changes between like compounds. They're mostly halides, carbonyls, cyclopentadienyls and β-diketonates, with no amide or alkoxide. Some vibrations, single points and gases' shapes were redone after its first scores. On 69 measured crystals the enthalpy's mean error was 13% in rev-vdW-DF2, 13% in r²SCAN-D4, 19% in r²SCAN+rVV10 and 11% in PBE0-D4, with biases of +8%, +3%, +17% and +3%. Part of that is the measurements', as two of one compound differ by 13% on average, in the 39 that have several. In rev-vdW-DF2 the change between 92 like pairs was off by 14 kJ/mol (81% of its mean size), with the right sign in 40 of the 53 changes of 10 kJ/mol or more. On 29, the kelvins at which a measured pressure is reached were off by 8%, 12%, 8% and 12%, in that order of methods, and the pressures by a mean 1.0, 1.6, 1.0 and 1.7 powers of ten. For the 16 metal-organics, hypothetical packings included, log10 of the calculated pressure over the measured one averaged +1.2, +1.9, +0.1 and +2.4, and 9 M(acac)3's entropies of sublimation were 12 to 20% too high, which r²SCAN+rVV10's high enthalpies offset. Hypothetical packings were off by 24% in 25 enthalpies and 15% in 6 temperatures, in rev-vdW-DF2. The worst temperature, ZrBr4's, was off by -44%."], "members": [{"member": "Y(C17H29)2(BH4) in C2/c, hypothetical, packed as its analogue in COD 4073413", "rev-vdW-DF2": 166.1, "r²SCAN-D4": 135.1, "r²SCAN+rVV10": 165.1, "PBE0-D4": 129.4}, {"member": "La(C17H29)2(BH4) in C2/c, hypothetical, packed as its analogue in COD 4073030", "note": "In the gas La–B is over 6% from the crystal's length, so the molecule's own bonding changes as it leaves.", "rev-vdW-DF2": 154.2, "r²SCAN-D4": 122.8, "r²SCAN+rVV10": 151.3, "PBE0-D4": 120.9}, {"member": "Dy(C17H29)2(BH4) in C2/c, COD 4073030", "rev-vdW-DF2": 166.9, "r²SCAN-D4": 135.7, "r²SCAN+rVV10": 165.5, "PBE0-D4": 130.4}, {"member": "Tm(C17H29)2(BH4) in C2/c, COD 4073413", "rev-vdW-DF2": 165.8, "r²SCAN-D4": 134.7, "r²SCAN+rVV10": 165.5, "PBE0-D4": 127.7}, {"member": "Lu(C17H29)2(BH4) in C2/c, hypothetical, packed as its analogue in COD 4073413", "rev-vdW-DF2": 164.8, "r²SCAN-D4": 133.6, "r²SCAN+rVV10": 164.5, "PBE0-D4": 126.6}], "agreement": {"margin": 2.0, "all methods": {"on_each_member's_sign": {"agree": 5, "disagree": 0}, "on_each_pair's_order": {"agree": 4, "disagree": 0, "too_close_to_tell": 6}}, "r²SCAN-D4 against rev-vdW-DF2": {"on_each_member's_sign": {"agree": 5, "disagree": 0}, "on_each_pair's_order": {"agree": 5, "disagree": 0, "too_close_to_tell": 5}, "mean_difference": -31.2, "mean_absolute_difference_as_percent_of_the_mean_size": 19.1, "mean_absolute_difference_in_changes_between_members_as_percent_of_their_mean_size": 3.4}, "r²SCAN+rVV10 against rev-vdW-DF2": {"on_each_member's_sign": {"agree": 5, "disagree": 0}, "on_each_pair's_order": {"agree": 4, "disagree": 0, "too_close_to_tell": 6}, "mean_difference": -1.18, "mean_absolute_difference_as_percent_of_the_mean_size": 0.7, "mean_absolute_difference_in_changes_between_members_as_percent_of_their_mean_size": 23.6}, "PBE0-D4 against rev-vdW-DF2": {"on_each_member's_sign": {"agree": 5, "disagree": 0}, "on_each_pair's_order": {"agree": 5, "disagree": 0, "too_close_to_tell": 5}, "mean_difference": -36.6, "mean_absolute_difference_as_percent_of_the_mean_size": 22.4, "mean_absolute_difference_in_changes_between_members_as_percent_of_their_mean_size": 42.7}}}]}